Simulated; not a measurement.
{"formula": "Hf2Mn", "space_group": "C2/m", "property": "electric field gradients and quadrupole couplings", "method": {"name": "r²SCAN", "program": "dft", "known_error": "In our tests on 74 crystals, none a known magnet or with a U, 83 quadrupole couplings lay typically 10% from the measured ones, but small ones can be far off, and in four salts with nearly degenerate d orbitals Fe's Mössbauer splittings were mostly 1.6 to 3 times too large."}, "notes": ["The gradients are for atoms at rest. Vzz is the tensor's principal value of largest size. A coupling is the size of eQVzz/h, for the isotope's tabulated quadrupole moment Q (Stone, IAEA, INDC(NDS)-0833, 2021). A site's number counts its element's sites in the structure's order.", "Spin–orbit coupling is left out, which can move the gradients at and beside Hf. In our tests it moved some heavy elements' by next to nothing, and Bi's in Bi₂Se₃ by over half.", "The gradients are those of the magnetic state, whose order, uneven filling of the orbitals or slight distortion can give a site a gradient or an asymmetry that the structure's symmetry forbids. Where it makes a site's atoms differ, the largest is given. An NQR line leaves out the hyperfine field of that order, which would split it.", "The remaining notes are on the crystal's structure and ground state.", "r²SCAN can give a metal moments that are too large, or that the real one lacks, and can choose the wrong order.", "r²SCAN's large moments on Mn made several metals' volumes over 5% too large in our tests."], "caution": "Some of these results are doubtful; see the notes after them.", "structure": {"cell": {"a": 10.997, "b": 3.146, "c": 8.055, "beta": 121.68}, "sites": [["Hf", "4i", 0.0965, 0, 0.3531], ["Hf", "4i", 0.3538, 0, 0.9555], ["Mn", "4i", 0.3686, 0, 0.3332]], "relaxed_in": "r²SCAN", "starting_structure": "a guess, made by putting other elements into a known structure and scaling its cell"}, "values": {"sites": {"Hf1": {"Vzz_1e21_V_per_m2": 6.61, "asymmetry": 0.74, "isotope": "177Hf", "quadrupole_coupling_size_MHz": 538, "highest_NQR_line_MHz": 109}, "Hf2": {"Vzz_1e21_V_per_m2": 12.1, "asymmetry": 0.03, "isotope": "177Hf", "quadrupole_coupling_size_MHz": 989, "highest_NQR_line_MHz": 212}, "Mn": {"Vzz_1e21_V_per_m2": 5.44, "asymmetry": 0.81, "Vzz_axis": "along b", "isotope": "55Mn", "quadrupole_coupling_size_MHz": 43.4, "highest_NQR_line_MHz": 11.8}}}, "ground_state": {"method": "r²SCAN", "program": "dft", "energy_above_hull_meV_per_atom": 86, "magnetic_order": "antiferromagnetic"}, "notes_on_the_results": {"notes": ["By Löwdin's projections, Mn's d orbitals hold 5.59 electrons, and dxy + dx²−y² − (dxz + dyz)/2 − dz² is +0.05, with z along the axis of Vzz. These counts move charge from anions to cations, so they compare only between sites with like neighbours, and to about 0.03 electron. A positive imbalance makes Vzz more positive, but uneven p orbitals, which aren't counted, often outweigh it.", "At Hf1 and Hf2, a coarser mesh of k-points may change the gradient by up to a quarter, or by 0.04 × 10²¹ V/m² where it is small.", "Where the asymmetry is near 1, Vzz's sign and axis say little.", "The remaining notes are on the crystal's structure and ground state.", "Another structure of this formula, one from the Materials Project in space group Fd-3m, lies 48 meV per atom below the crystal."]}, "run_times": {"this_property": ["r²SCAN single point with electric field gradients, 2 runs (12 atoms, spin-polarised): 67 s (390 k-points) and 2.4 min (780 k-points) on 16 vCPUs (Intel Xeon).", "r²SCAN single point (12 atoms, 390 k-points, spin-polarised): 88 s on 16 vCPUs (Intel Xeon).", "Together these used 80 vCPU-minutes."]}}